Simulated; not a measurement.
{"formula": "Cs2ZnGe3Se8", "space_group": "P2_12_12_1", "property": "relaxed structure and ground state", "method": {"name": "MS2", "program": "VASP 6.6.1", "in_general": "The crystal is relaxed with density functional theory in VASP, a plane-wave PAW code, using MS2, a meta-GGA functional, with spin. DFT starts from a learned potential's guess (PET-MAD or PET-OMat) where that lies near the starting structure, and from the starting structure too where the guess goes far. A few collinear magnetic orders are tried wherever a moment survives, and the relaxation keeps the starting symmetry unless such an order lowers it. All this is at 0 K, for perfectly ordered crystals, without zero-point energy, spin–orbit coupling, a Hubbard U or long-range dispersion forces. VASP gives the energies, forces and stresses, and our own optimiser moves the atoms and the cell, with the stress corrected for the finite cutoff. In our tests, runs on one structure settled in states up to 0.17 eV per atom apart, and volumes were up to 8% too small."}, "values": {"volume_Å3_per_atom": 32.04, "density_g_per_cm3": 4.37, "formation_energy_eV_per_atom": -0.702, "band_gap_eV": 1.89, "least_direct_gap_eV": 1.89, "magnetic_order": "none"}, "structure": {"cell": {"a": 7.624, "b": 13.253, "c": 17.758}, "sites": [["Cs", "4a", 0.2396, 0.2005, 0.3504], ["Cs", "4a", 0.2483, 0.1285, 0.945], ["Zn", "4a", 0.0108, 0.9958, 0.6502], ["Ge", "4a", 0.0106, 0.5232, 0.3479], ["Ge", "4a", 0.2318, 0.5483, 0.6816], ["Ge", "4a", 0.2392, 0.5504, 0.0183], ["Se", "4a", 0.0028, 0.9095, 0.046], ["Se", "4a", 0.0028, 0.9132, 0.26], ["Se", "4a", 0.0154, 0.1091, 0.7598], ["Se", "4a", 0.0183, 0.1038, 0.5367], ["Se", "4a", 0.228, 0.3764, 0.6403], ["Se", "4a", 0.2398, 0.1239, 0.1512], ["Se", "4a", 0.2378, 0.3784, 0.8464], ["Se", "4a", 0.2427, 0.3782, 0.0584]], "relaxed_in": "MS2", "starting_structure": "a measured one from the Crystallography Open Database", "before_relaxation": {"space_group": "P2_12_12_1", "cell": {"a": 7.576, "b": 12.619, "c": 17.654}, "sites": [["Cs", "4a", 0.2452, 0.1851, 0.3484], ["Cs", "4a", 0.2486, 0.1255, 0.9464], ["Zn", "4a", 0.0125, 0.9973, 0.6516], ["Ge", "4a", 0.0114, 0.5195, 0.3476], ["Ge", "4a", 0.2362, 0.549, 0.679], ["Ge", "4a", 0.2377, 0.5607, 0.0168], ["Se", "4a", 0.003, 0.8973, 0.0482], ["Se", "4a", 0.0045, 0.9037, 0.2612], ["Se", "4a", 0.0162, 0.1115, 0.7648], ["Se", "4a", 0.0212, 0.1159, 0.5392], ["Se", "4a", 0.2362, 0.367, 0.6411], ["Se", "4a", 0.2372, 0.1281, 0.1502], ["Se", "4a", 0.2383, 0.3751, 0.8447], ["Se", "4a", 0.241, 0.379, 0.0536]]}}, "measured": ["Measured at an unlisted temperature: a = 7.576 Å, b = 12.619 Å and c = 17.654 Å (Morris et al., Chemistry of Materials, 2013; COD 4001807). The relaxed volume is 6.3% larger. In the measured cell, the relaxed fractional coordinates put every atom within 0.21 Å of its measured place. One Cs atom's nearest Cs in the measured crystal lies at 4.28 Å, and in the relaxed one those two lie 4.67 Å apart. Either the calculation or the measurement may be at fault, since published coordinates are often much less sure than the cell."], "notes_on_the_results": {"notes": ["Relaxed Cs₂ZnGe₃Se₈: space group P2_12_12_1, 56 atoms in the primitive cell, 32.04 Å³ per atom, 4.37 g/cm³", "Neighbours: Cs1 has 10 Se at 3.68 to 4.51 Å, 2 Ge at 4.45 and 4.49 Å and 1 Zn at 4.53 Å [1 more Se at 4.79 Å]. Cs2 has 9 Se at 3.66 to 3.91 Å. Zn has 4 Se at 2.45 to 2.48 Å [ZnSe₄ tetrahedron, angles 101 to 114°]. Ge1, Ge2 and Ge3 have 4 Se at 2.30 to 2.42 Å [GeSe₄ tetrahedron, angles 96 to 118°]. Se1 and Se8 have 2 Ge at 2.37 to 2.42 Å (83 to 102° apart) and 3 Cs at 3.77 to 4.25 Å. Se2 has 2 Ge at 2.37 and 2.41 Å (100° apart) and 3 Cs (1 at 3.83, 1 at 3.90 and 1 at 4.51 Å). Se3 and Se6 have 1 Ge at 2.30 to 2.33 Å, 1 Zn at 2.46 to 2.48 Å (Ge–Se–Zn 98 to 105°) and 2 Cs at 3.66 to 3.82 Å. Se4 has 1 Ge at 2.30 Å, 1 Zn at 2.47 Å (Ge–Se–Zn 98°) and 3 Cs (2 at 3.91 and 1 at 3.93 Å). Se5 has 2 Ge at 2.39 Å (84° apart) and 2 Cs at 3.86 and 4.04 Å. Se7 has 1 Ge at 2.32 Å, 1 Zn at 2.45 Å (Ge–Se–Zn 106°) and 1 Cs at 3.75 Å. The shortest Ge–Ge distance is 3.19 Å and Zn–Ge 3.58 Å.", "Formation energy: −0.702 eV per atom, from bcc Cs (space group Im-3m), hcp Zn (space group P6_3/mmc), Ge (space group Fd-3m) and trigonal Se (space group P3_121).", "Magnetism: no moments survive from a start with parallel spins.", "Band gap (MS2): 1.89 eV, direct, at Γ."]}, "run_times": {"this_calculation": ["The learned potential PET-MAD, first guess at the structure, which DFT may not use (56 atoms): 11 s on 4 vCPUs (Intel Xeon).", "VASP, MS2 single point, 2 runs (56 atoms): 31 min (4 k-points, spin-polarised, light settings) and 33 min (12 k-points) on 16 vCPUs (AMD EPYC).", "The learned potential PET-OMat, finite-difference Hessian to precondition DFT's relaxation (56 atoms): 24 s on 4 vCPUs (AMD EPYC).", "VASP, MS2 relaxation (56 atoms, 4 k-points, 7 steps): 65 min on 32 vCPUs (AMD EPYC).", "VASP, MS2 single point with band energies (56 atoms, 6 k-points, bands at 31 k-points): 48 min on 32 vCPUs (Intel Xeon).", "Together these used 77 vCPU-hours."]}}